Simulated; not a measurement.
{"formula": "ErYMgS4", "space_group": "Imma", "property": "relaxed structure and formation energy", "method": {"name": "r²SCAN", "program": "our DFT code", "known_error": "On compounds of trivalent lanthanides with 4f in the core in our tests, it missed measured volumes by 1.5% and five formation enthalpies by 0.1 eV per atom on average. Its competing phases and elements may have used any of our builds. Put on one zero, their energies agreed within 0.13 meV per atom in nine of ten, but about one magnetic run in fifty ended in another state."}, "notes": ["A learned potential took the relaxation's first steps, and DFT finished it. No distortion of lower symmetry was looked for, except any that an order of spins or orbitals brings, so the crystal may be unstable against one.", "The hull is built from a list of measured and predicted phases of these elements, in the same method. Most of those were relaxed by a learned potential and then loosely by DFT, which in a few left the potential's cell as it was.", "A label such as S1 counts that element's sites, in the structure's order.", "Our list of phases has no other structure of this formula, so none was compared.", "Er is calculated as trivalent, with its 4f electrons held in the core, so their moment and levels are left out. Its PAW file is pslibrary's, regenerated with an added f projector that was set by agreement with VASP.", "Holding 4f in the core leaves false steps in formation energy from one lanthanide to the next. The energy above the hull mostly cancels these steps. A frozen 4f shell overstates the lanthanides' contraction. In our r²SCAN tests against measured cells, insulators' volumes were typically 2% too large with Pr or Nd and 1 to 2% too small with Dy to Tm, against 0.5% too large with Y, La or Lu.", "The gap in r²SCAN is usually too narrow, but the 4f levels that are left out, above all Pr's and Tb's, can really lie inside a wide gap, and make the real one narrower still."], "values": {"formation_energy_eV_per_atom": -2.194, "energy_above_hull_meV_per_atom": 5, "band_gap_eV": 2.28, "gap_is_direct": true, "least_direct_gap_eV": 2.28, "density_g_per_cm3": 3.98, "volume_Å3_per_atom": 24.38, "magnetic_order_without_4f_moments": "none", "dimensions_of_bonding": 3, "is_polar": false, "nearest_neighbours_Å": {"Mg–S": 2.49, "Er–S": 2.71, "Y–S": 2.73}, "neighbours": {"Er": "6 S at 2.71 Å [ErS₆ octahedron]", "Y": "6 S (4 at 2.73 and 2 at 2.74 Å) [YS₆ octahedron]", "Mg": "4 S (2 at 2.49 and 2 at 2.50 Å) [MgS₄ tetrahedron]", "S1": "1 Mg at 2.50 Å, 2 Er at 2.71 Å and 1 Y at 2.74 Å", "S2": "1 Mg at 2.49 Å, 1 Er at 2.71 Å and 2 Y at 2.73 Å"}, "shortest_distances_of_other_pairs_Å": {"Er–Er": 3.92, "Er–Y": 3.92, "Y–Y": 3.93}, "lowest_mixture_of_other_formulas": [{"formula": "Er2S3", "space_group": "Ia-3", "share_of_atoms": 0.357, "formation_energy_eV_per_atom": -2.407, "structure_is_by_analogy": true}, {"formula": "Y2S3", "space_group": "Ia-3", "share_of_atoms": 0.357, "formation_energy_eV_per_atom": -2.408, "structure_is_by_analogy": true}, {"formula": "MgS", "space_group": "Fm-3m", "share_of_atoms": 0.286, "formation_energy_eV_per_atom": -1.677, "structure_is_from": "the Materials Project"}], "energy_above_that_mixture_meV_per_atom": 5}, "structure": {"cell": {"a": 7.832, "b": 7.856, "c": 11.094}, "sites": [["Er", "4c", 0.25, 0.25, 0.25], ["Y", "4a", 0, 0, 0], ["Mg", "4e", 0, 0.25, 0.6252], ["S", "8h", 0, 0.0112, 0.2464], ["S", "8i", 0.2422, 0.25, 0.006]], "relaxed_in": "r²SCAN", "before_relaxation": {"source": "a calculated one from the Alexandria database", "space_group": "Imma", "cell": {"a": 7.867, "b": 7.888, "c": 11.145}, "sites": [["Er", "4c", 0.25, 0.25, 0.25], ["Y", "4a", 0, 0, 0], ["Mg", "4e", 0, 0.25, 0.6252], ["S", "8h", 0, 0.0112, 0.2462], ["S", "8i", 0.2419, 0.25, 0.0061]]}}, "notes_on_the_results": {"notes": ["Through its 6 S, Er shares edges with 2 Er and 4 Y, and corners with 6 Mg. Through its 6 S, Y shares edges with 4 Er and 2 Y, and corners with 6 Mg. Through its 4 S, Mg shares corners with 6 Er and 6 Y.", "The formation energy is relative to hcp Er (taken without spin, though weak 5d moments would lower that metal by about 20 meV per atom in r²SCAN with 4f frozen), hcp Y (ferromagnetic in r²SCAN, unlike the real metal; the moments lower that metal by about 40 meV per Y atom), hcp Mg and orthorhombic S₈.", "The Er₂S₃ in the mixture lies 11 meV per atom below a measured form, which is in space group P2_1/m (COD 1526828).", "The Y₂S₃ in the mixture lies 9 meV per atom below a measured form, which is in space group P2_1/m (COD 4030479).", "No moments survive from a start with parallel spins.", "The band gap is direct, at Γ."]}, "run_times": {"relaxation_and_ground_state": ["The learned potential PET-OMat, first guess at the structure, which DFT may not use (14 atoms): 7 s on 4 vCPUs (AMD EPYC).", "Our DFT code, r²SCAN single point, 2 runs (14 atoms): 17 s (3×3×3 k-mesh, spin-polarised) and 25 s (5×5×5 k-mesh) on 4 vCPUs (Intel Xeon).", "Our DFT code, r²SCAN relaxation (14 atoms, 3×3×3 k-mesh, 5 steps): 20 s on 4 vCPUs (Intel Xeon).", "Our DFT code, r²SCAN single point with band energies (14 atoms, 3×3×3 k-mesh, bands at 54 k-points): 10 s on 16 vCPUs (Intel Xeon).", "Our DFT code, r²SCAN single point with band energies (14 atoms, 3×3×3 k-mesh, bands at 4 k-points): 14 s on 4 vCPUs (Intel Xeon).", "Together these used 8.2 vCPU-minutes."]}}